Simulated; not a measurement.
{"formula": "YHfSbO6", "space_group": "P-31c", "property": "effective masses", "method": {"name": "r²SCAN without spin–orbit coupling or phonons, as the bare bands' conductivity masses, averaged over each edge's carriers at 300 K", "program": "The DFT code and BoltzTraP2 26.3.1", "known_error": "We have no test on bands as narrow as its holes', whose masses depend strongly on the functional, and whose real carriers often hop as small polarons, while in our tests the electrons' masses of 12 semiconductors were 8% off HSE06's."}, "notes": ["A carrier's mass is the harmonic mean over directions.", "The distance to the next band is the least at one k-point, among the states within 0.1 eV of the edge.", "The remaining notes are on the crystal's structure and ground state.", "The gap in r²SCAN is typically 20 to 30% too narrow, by our tests."], "structure": {"cell": {"a": 5.339, "c": 9.635}, "sites": [["Y", "2b", 0, 0, 0], ["Hf", "2c", "1/3", "2/3", 0.25], ["Sb", "2d", "2/3", "1/3", 0.25], ["O", "12i", 0.0139, 0.3627, 0.6369]], "relaxed_in": "r²SCAN", "starting_structure": "a calculated one from the Alexandria database"}, "values": {"electron_mass_mₑ": 0.61, "electron_masses_by_direction_mₑ": {"in the ab plane": 0.5, "along c": 1.1}, "electron_density_of_states_mass_mₑ": 0.62, "effective_density_of_conduction_states_at_300_K_per_cm3": 1.2e+19, "conduction_bottom_at": "Γ", "distance_to_the_next_conduction_band_eV": 0.26, "hole_mass_mₑ": 5.5, "hole_masses_by_direction_mₑ": {"in the ab plane": 9.6, "along c": 3.0}, "hole_density_of_states_mass_mₑ": 19, "effective_density_of_valence_states_at_300_K_per_cm3": 2e+21, "valence_top_at": "Γ", "distance_to_the_next_valence_band_eV": 0.0}, "ground_state": {"method": "r²SCAN", "program": "dft", "energy_above_hull_meV_per_atom": 72, "magnetic_order": "none"}, "notes_on_the_results": {"notes": ["Two bands meet at the valence top, to within 5 meV."]}, "run_times": {"this_property": ["r²SCAN single point with band energies (18 atoms, 48 k-points, bands at 40 k-points): 14 s on 4 vCPUs (AMD EPYC).", "r²SCAN single point with band energies, 4 runs (18 atoms, 48 k-points): from 18 s (bands at 255 k-points) to 26 s (bands at 320 k-points) on 16 vCPUs (AMD EPYC), summing to 80 s.", "BoltzTraP2, band interpolation and Boltzmann transport (18 atoms, 7 bands, 517 irreducible k-points): 10 s on 4 vCPUs (AMD EPYC).", "Together these used 23 vCPU-minutes."]}}